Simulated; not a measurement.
{"formula": "Sc4RhAg", "space_group": "F-43m", "property": "Bader charges", "method": {"name": "r²SCAN, with Bader's analysis of an all-electron density by linearised augmented plane waves (LAPW), on the structure that was relaxed by PAW", "program": "The DFT code, after a first analysis in the DFT code", "known_error": "LAPW is used since a first analysis by PAW showed a very flat density between the atoms. There a small change of the density can create, remove or multiply the electrons outside the atoms, and the DFT code warns that even a small error or strain can change an atom's charge by over 1 e. We give no figure for LAPW's own error, and these values are for one functional, one volume and one k-mesh, and for its default basis. A larger basis can still change or remove a faint maximum."}, "notes": ["Sites are numbered by element in the order of the structure's list, and are given only where an element's atoms differ by 0.05 e or more.", "A Bader charge is not an oxidation state: in a salt it's usually smaller, and in an alloy it also counts how the atoms share the space.", "Our own script averages the atoms' charges, and gives any maximum of the density on a bond between two like atoms of a non-metal or metalloid to those atoms.", "Electrons between the atoms, as in an electride, count as an atom's unless the density has a maximum there."], "structure": {"cell": {"a": 12.554}, "sites": [["Sc", "16e", 0.1084, 0.1084, 0.1084], ["Sc", "24f", 0.3147, 0, 0], ["Sc", "24g", 0.5643, 0.25, 0.25], ["Rh", "16e", 0.8971, 0.8971, 0.8971], ["Ag", "16e", 0.3332, 0.3332, 0.3332]], "relaxed_in": "r²SCAN", "starting_structure": "a calculated one from the Alexandria database"}, "values": {"mean_charges_e": {"Sc": 1.22, "Rh": -2.78, "Ag": -1.78}, "charges_of_unlike_sites_e": {"Sc1": 1.39, "Sc2": 1.04, "Sc3": 1.27}, "mean_basin_volumes_Å3": {"Sc": 14.5, "Rh": 33.0, "Ag": 30.0}, "electrons_outside_the_atoms_per_formula_unit": 0.31}, "ground_state": {"method": "r²SCAN", "program": "dft", "energy_above_hull_meV_per_atom": 0, "magnetic_order": "none"}, "notes_on_the_results": {"notes": ["The density has maxima away from the nuclei, whose 0.31 electrons per formula unit belong to no atom.", "Those maxima are faint: on the way to a nearby nucleus the density falls by at most 0.95%. The charges of a formula unit's atoms add up to the electrons outside the atoms, and so depend on them too.", "Without the faint maxima, the charge of one of Sc's sites would be about 0.21 e lower, by a rough estimate that shares each maximum equally among its nearest atoms.", "No other run in this record confirms LAPW's figures.", "The basins leave out 2% of the cell, where the density is under 0.001 electrons per bohr³ or belongs to no atom."]}, "run_times": {"this_property": ["r²SCAN single point with Bader charges (24 atoms, 6×6×6 k-mesh): 29 s on 16 vCPUs (AMD EPYC).", "r²SCAN all-electron LAPW single point with Bader charges (24 atoms, 6×6×6 k-mesh): 6.7 min on 4 vCPUs (Intel Xeon).", "Together these used 34 vCPU-minutes."]}}